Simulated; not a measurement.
{"formula": "Y9AlGe3S21", "space_group": "R3", "property": "orbital make-up of the electronic states", "method": {"name": "r²SCAN, with Löwdin's projections of the states", "program": "our DFT code", "known_error": "In our tests on 61 crystals, our DFT code and VASP agreed within 0.05 eV on a centre and 1 point on a share nine times in ten, but another choice of orbitals often changes a share by 10 to 60% of itself, and typically moves a centre by 0.1 eV, or by 0.3 for an early metal's d and 0.7 for a metal's p."}, "notes": ["Our DFT code projects the states on free atoms' orbitals, made orthogonal by Löwdin's method, and our own script averages over energy, so counts and shares are approximate.", "A shell's centre is the mean energy of the middle 80% of its filled states, over all its element's atoms, and its marks are the means around their 10% and 90% points. Its count includes its share of the bonds, so a formally empty shell has one too.", "Energies are from the valence-band top, and states are counted down to −17 eV. A shell may have gaps between its marks, so its centre is a mean and needn't be a level. Weight in a distant band can pull a mark far out, and the centre too.", "The shares of the highest filled and the lowest empty state are means over any states that are degenerate with them. Those within 0.3 eV can differ, since a flatter band nearby can outweigh that state.", "The rest of the states lies in shells that aren't named, such as most elements' outer s, or in no orbital, as between the atoms. Most metals' empty p shells aren't projected on, so their neighbours' counts and shares take in part of that weight.", "The d shell of Y is wide enough to take in part of the neighbours' states, so its weight in the filled states can be too high.", "The remaining notes are on the crystal's structure and ground state.", "The gap in r²SCAN is typically 20 to 30% too narrow, by our tests."], "values": {"filled_shells": {"Y 4d": {"electrons_per_atom": 1.7, "centre_eV": null, "lower_mark_eV": null, "upper_mark_eV": -0.9}, "Al 3p": {"electrons_per_atom": 1.7, "centre_eV": null, "lower_mark_eV": null, "upper_mark_eV": -2.2}, "Ge 4s": {"electrons_per_atom": 1.2, "centre_eV": -9.98, "lower_mark_eV": -14.1, "upper_mark_eV": -6.1}, "Ge 4p": {"electrons_per_atom": 2.2, "centre_eV": null, "lower_mark_eV": null, "upper_mark_eV": -2.3}, "S 3p": {"electrons_per_atom": 4.7, "centre_eV": -2.17, "lower_mark_eV": -4.5, "upper_mark_eV": -0.6}}, "shares_within_0.3_eV_of_the_valence_band_top_percent": {"S 3p": 90, "Y 4d": 7, "the rest": 2}, "shares_within_0.3_eV_of_the_conduction_band_bottom_percent": {"Y 4d": 33, "S 3p": 31, "Ge 4s": 22, "Ge 4p": 2, "the rest": 12}, "shares_of_the_highest_filled_state_percent": {"S 3p": 91, "Y 4d": 6, "the rest": 2}, "shares_of_the_lowest_empty_state_percent": {"S 3p": 31, "Ge 4s": 26, "Y 4d": 25, "Ge 4p": 2, "Al 3p": 1, "the rest": 15}}, "structure": {"cell": {"a": 16.85, "c": 17.742}, "sites": [["Y", "9b", 0.0236, 0.1847, -0.0007], ["Y", "9b", 0.0224, 0.1948, 0.3426], ["Y", "9b", 0.0265, 0.1949, 0.6667], ["Y", "9b", 0.1611, 0.6864, 0.831], ["Y", "9b", 0.1642, 0.6949, 0.5105], ["Y", "9b", 0.1729, 0.6909, 0.167], ["Al", "3a", 0, 0, 0.2736], ["Al", "3a", 0, 0, 0.7739], ["Ge", "9b", 0.0042, 0.3367, 0.8108], ["Ge", "9b", 0.0002, 0.6621, 0.9774], ["S", "9b", 0.003, 0.6731, 0.4346], ["S", "9b", 0.0027, 0.3309, 0.9346], ["S", "9b", 0.0119, 0.5495, 0.9244], ["S", "9b", 0.0108, 0.1242, 0.2002], ["S", "9b", 0.0121, 0.5568, 0.5898], ["S", "9b", 0.0179, 0.1306, 0.8519], ["S", "9b", 0.0158, 0.1395, 0.5213], ["S", "9b", 0.0248, 0.5621, 0.26], ["S", "9b", 0.126, 0.1115, 0.7012], ["S", "9b", 0.1253, 0.3419, 0.092], ["S", "9b", 0.1251, 0.3528, 0.4254], ["S", "9b", 0.1308, 0.3548, 0.7571], ["S", "9b", 0.1287, 0.1149, 0.3521], ["S", "9b", 0.1392, 0.1233, 0.0194]], "relaxed_in": "r²SCAN", "starting_structure": "a calculated one from the Materials Project"}, "ground_state": {"method": "r²SCAN", "program": "our DFT code", "energy_above_hull_meV_per_atom": 0, "magnetic_order": "none"}, "notes_on_the_results": {"notes": ["Part of Y 4d lies far down, among the s bands, which pull its lower mark down to −11.7 eV, and can pull its centre too, which comes out at −3.35 eV, so neither is given as a value.", "Part of Al 3p lies far down, among the s bands, which pull its lower mark down to −12.0 eV, and can pull its centre too, which comes out at −6.92 eV, so neither is given as a value.", "Part of Ge 4p lies far down, among the s bands, which pull its lower mark down to −12.5 eV, and can pull its centre too, which comes out at −6.49 eV, so neither is given as a value."]}, "run_times": {"this_property": ["Our DFT code, r²SCAN single point with density of states (68 atoms, 3×3×3 k-mesh, 5×5×5 k-mesh for the density of states): 9.0 min on 16 vCPUs (Intel Xeon)."]}}